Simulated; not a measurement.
{"material": "Nb₆C₅ on 6H-SiC(000-1)", "family": "contacts to silicon carbide", "design": {"semiconductor": "6H-SiC", "face": "(000-1)", "contact": "Nb6C5"}, "name": "Nb₆C₅ on 6H-SiC(000-1)", "semiconductor": "6H-SiC", "semiconductor_face": "(000-1)", "contact": "Nb6C5", "contact_structure": "relaxed from COD 1536531", "contact_space_group": "C2/m", "spin": "none, so any magnetic order is left out", "terminating_element": null, "segregated_element": null, "method": "Periodic cells of alternating semiconductor and contact, each with two interfaces and its own orientation of the contact, which takes the strain. The learned potential PET-MAD chose each cell's endings and arrangement. Our DFT code then relaxed all but the semiconductor's middle in r²SCAN (PAW, 480 eV). A barrier joins r²SCAN's Fermi level to the bulk's HSE06 band edges through the electrostatic potential in that middle, with spin–orbit coupling in the valence edge. It is the named face's, and the interface energy is the mean of that face's and the opposite one's. The interface energy is against the bulk semiconductor and the strained contact, whose strain energy is the learned potential's, at the chemical potentials given, which are in the middle of any range that is left free, and against the pure element for any added atoms. That with no reservoir has each cell at the potentials that favour it least, of those that the two crystals allow. A relaxation has settled once its forces are under 0.12 eV/Å and the next step promises under 0.03 eV, or once they are under 0.35 eV/Å and two steps have gained under 0.03 eV.", "check_against_measurements": {"summary": "This method failed its comparison with measurements on such contacts. Against 8 published barriers of cleanly laid or reacted contacts on bare 6H-SiC, it was 0.39 eV off (root mean square), and 0.18 eV too high on average. Seven more, on oxygen-covered 3C-SiC, were 0.71 eV too low. Over all 15, the difference between two contacts was 0.51 eV off, which is worse than the 0.41 eV of predicting none, and had the right sign in only 12 of 23 pairs that differ by 0.2 eV or more. Most compounds, and interface energies, are unchecked. The calculated gaps are 0.11 to 0.14 eV under the measured ones in Hara's thesis (Kyoto University). So these values are this method's, and aren't known to be a real contact's.", "properties": {}}, "notes": ["on this polar face the barrier is rough, as the potential's slope in the semiconductor's middle is followed in a straight line to the face", "every interface is clean and at 0 K; the search lets the outer 3 to 4 Å of each crystal mix, which for a reactive metal can take up most or all of the contact, as that may be only 11 Å thick", "the search is short and can miss the lowest arrangement, and the barriers have no image lowering or band bending", "the k-mesh is shifted to leave out the zone's centre, so states at a band's very edge aren't sampled; a negative barrier means that the Fermi level lies in the band, and its size is rough", "VASP supplied the band edges' small steps from the k-mesh to the true extrema, and the spin–orbit shift", "the search could add or remove outer atoms, so the element that meets the contact needn't be the one that usually ends this face"], "electron_barrier_eV": 0.37, "hole_barrier_eV": 2.54, "hse06_band_gap_eV": 2.91, "interface_energy_J_per_m2": 1.51, "interface_energy_with_no_reservoir_J_per_m2": 1.77, "values_are": "means over the cells", "cells_without_a_result": 0, "barrier_standard_error_eV": 0.19, "barrier_standard_error_is": "from the 0.27 eV by which such a contact's cells usually scatter", "chemical_potentials_against_the_elements_eV": {"Si": -0.36, "C": -0.36, "Nb": -1.08}, "cells": [{"contact_face": "(001)", "contact_strains_percent": [-2.7, -2.9], "area_angstrom2": 24.6, "formula": "C40Nb18Si27", "electron_barrier_eV": 0.32, "hole_barrier_eV": 2.59, "interface_energy_J_per_m2": 1.42, "rough_electron_barrier_at_the_opposite_face_eV": 0.09, "k_mesh": [6, 6, 1], "largest_force_eV_per_angstrom": 0.118, "relaxation_settled": true, "thickest_mixed_layer_angstrom": 0.0, "contact_atoms": 31, "contact_atoms_over_3.6_angstrom_from_the_semiconductors": 19, "structure_from_the_learned_potential": {"lattice_angstrom": [[4.615, 2.664, 0.0], [-4.615, 2.664, 0.0], [3.064, -0.016, 37.717]], "species": ["Nb", "Nb", "Nb", "C", "C", "C", "Nb", "Nb", "Nb", "Si", "Si", "Si", "C", "C", "C", "Si", "Si", "Si", "C", "C", "C", "Si", "Si", "Si", "C", "C", "C", "Si", "Si", "Si", "C", "C", "C", "Si", "Si", "Si", "C", "C", "C", "Si", "Si", "Si", "C", "C", "C", "Si", "Si", "Si", "C", "C", "C", "Si", "Si", "Si", "C", "C", "C", "Si", "Si", "Si", "C", "C", "C", "Nb", "Nb", "Nb", "C", "C", "C", "Nb", "Nb", "Nb", "C", "C", "Nb", "Nb", "Nb", "C", "C", "C", "Nb", "Nb", "Nb", "C", "C"], "cartesian_positions_angstrom": [[1.543, 2.749, -14.994], [-0.062, 5.3, -14.996], [-1.467, 2.636, -14.995], [-1.528, 4.452, -13.716], [-0.004, 1.788, -13.715], [1.542, 4.438, -13.715], [1.539, 0.896, -12.452], [0.002, 3.56, -12.414], [3.078, 3.56, -12.414], [0.001, 1.778, -10.352], [-1.543, 4.442, -10.353], [-3.078, 1.782, -10.352], [-0.002, 3.555, -9.768], [3.074, 3.555, -9.768], [1.536, 0.891, -9.764], [0.0, 3.555, -7.861], [3.076, 3.555, -7.86], [-3.076, 3.554, -7.857], [-4.615, 2.667, -7.261], [-1.537, 2.666, -7.261], [1.539, 2.666, -7.261], [-1.537, 2.665, -5.345], [0.001, 0.001, -5.345], [1.54, 2.665, -5.345], [1.539, 0.888, -4.731], [-1.538, 0.889, -4.73], [0.001, 3.553, -4.73], [1.538, 0.888, -2.831], [-1.538, 0.888, -2.831], [0.0, 3.553, -2.831], [0.0, 1.776, -2.204], [1.538, 4.441, -2.204], [-1.538, 4.441, -2.204], [0.0, 1.776, -0.317], [1.538, 4.441, -0.317], [-1.538, 4.441, -0.317], [-1.538, 2.664, 0.307], [0.0, 0.0, 0.307], [1.538, 2.664, 0.307], [-1.538, 2.664, 2.2], [0.0, 0.0, 2.2], [1.538, 2.664, 2.2], [0.0, 1.776, 2.831], [1.538, 4.441, 2.831], [-1.538, 4.441, 2.831], [0.0, 1.774, 4.713], [1.538, 4.438, 4.713], [-1.538, 4.439, 4.713], [1.538, 0.886, 5.35], [-1.538, 0.886, 5.349], [-0.0, 3.55, 5.349], [1.538, 0.885, 7.221], [-1.539, 0.885, 7.221], [-0.0, 3.549, 7.221], [-1.538, 2.661, 7.861], [1.538, 2.661, 7.861], [-0.001, -0.004, 7.86], [-1.539, 2.66, 9.741], [1.54, 2.663, 9.742], [-4.611, 2.66, 9.741], [-1.538, 0.885, 10.396], [-3.075, 3.548, 10.396], [0.002, 3.549, 10.396], [3.077, 1.774, 12.142], [0.0, 1.774, 12.142], [-3.076, 1.774, 12.18], [3.086, 3.54, 13.428], [1.538, 0.894, 13.429], [-0.008, 3.542, 13.428], [-0.064, 0.03, 14.748], [1.536, 2.586, 14.748], [-1.476, 2.696, 14.748], [-1.536, 4.43, 16.082], [-0.002, 1.775, 16.082], [3.136, 3.509, 17.422], [1.533, 0.952, 17.423], [-0.065, 3.51, 17.458], [-1.542, 2.657, 18.73], [1.542, 2.644, 18.731], [-0.01, 0.005, 18.732], [-3.018, 1.806, 19.995], [-0.004, 1.697, 20.031], [3.009, 1.806, 20.032], [-3.083, 3.539, 21.376], [3.066, 3.547, 21.376]]}, "structure_relaxed_in_r2scan": {"lattice_angstrom": [[4.615, 2.664, 0.0], [-4.615, 2.664, 0.0], [3.053, -0.02, 37.77]], "species": ["Nb", "Nb", "Nb", "C", "C", "C", "Nb", "Nb", "Nb", "Si", "Si", "Si", "C", "C", "C", "Si", "Si", "Si", "C", "C", "C", "Si", "Si", "Si", "C", "C", "C", "Si", "Si", "Si", "C", "C", "C", "Si", "Si", "Si", "C", "C", "C", "Si", "Si", "Si", "C", "C", "C", "Si", "Si", "Si", "C", "C", "C", "Si", "Si", "Si", "C", "C", "C", "Si", "Si", "Si", "C", "C", "C", "Nb", "Nb", "Nb", "C", "C", "C", "Nb", "Nb", "Nb", "C", "C", "Nb", "Nb", "Nb", "C", "C", "C", "Nb", "Nb", "Nb", "C", "C"], "cartesian_positions_angstrom": [[1.54, 2.746, -15.106], [-0.067, 5.293, -15.103], [-1.464, 2.628, -15.102], [-1.524, 4.449, -13.799], [-0.011, 1.785, -13.798], [1.54, 4.429, -13.801], [1.538, 0.892, -12.57], [0.001, 3.552, -12.506], [3.074, 3.552, -12.51], [0.006, 1.775, -10.386], [-1.548, 4.439, -10.385], [-3.076, 1.788, -10.386], [-0.001, 3.556, -9.748], [3.076, 3.556, -9.747], [1.537, 0.891, -9.733], [0.0, 3.554, -7.864], [3.077, 3.554, -7.863], [-3.077, 3.554, -7.856], [-4.616, 2.665, -7.242], [-1.537, 2.666, -7.242], [1.538, 2.667, -7.242], [-1.538, 2.666, -5.347], [-0.001, 0.001, -5.347], [1.539, 2.667, -5.347], [1.538, 0.89, -4.719], [-1.538, 0.89, -4.718], [0.0, 3.554, -4.718], [1.538, 0.888, -2.831], [-1.538, 0.888, -2.831], [0.0, 3.553, -2.831], [0.0, 1.776, -2.204], [1.538, 4.441, -2.204], [-1.538, 4.441, -2.204], [0.0, 1.776, -0.317], [1.538, 4.441, -0.317], [-1.538, 4.441, -0.317], [-1.538, 2.664, 0.307], [0.0, 0.0, 0.307], [1.538, 2.664, 0.307], [-1.538, 2.664, 2.2], [0.0, 0.0, 2.2], [1.538, 2.664, 2.2], [0.0, 1.776, 2.831], [1.538, 4.441, 2.831], [-1.538, 4.441, 2.831], [0.0, 1.776, 4.72], [1.539, 4.441, 4.72], [-1.538, 4.44, 4.72], [1.539, 0.888, 5.347], [-1.538, 0.888, 5.347], [0.001, 3.553, 5.347], [1.54, 0.888, 7.236], [-1.537, 0.888, 7.236], [0.002, 3.552, 7.236], [-1.537, 2.664, 7.86], [1.54, 2.664, 7.86], [0.002, -0.0, 7.859], [-1.538, 2.663, 9.756], [1.541, 2.667, 9.758], [-4.61, 2.663, 9.756], [-1.533, 0.888, 10.39], [-3.074, 3.554, 10.392], [0.0, 3.553, 10.389], [3.079, 1.776, 12.143], [0.005, 1.776, 12.142], [-3.073, 1.773, 12.192], [3.08, 3.547, 13.428], [1.539, 0.891, 13.436], [0.0, 3.548, 13.43], [-0.069, 0.039, 14.763], [1.54, 2.584, 14.765], [-1.469, 2.7, 14.762], [-1.532, 4.428, 16.076], [-0.003, 1.781, 16.078], [3.127, 3.502, 17.408], [1.526, 0.949, 17.408], [-0.073, 3.503, 17.444], [-1.548, 2.654, 18.71], [1.536, 2.642, 18.706], [-0.018, 0.002, 18.713], [-3.026, 1.801, 19.973], [-0.007, 1.698, 20.014], [3.008, 1.804, 20.013], [-3.094, 3.525, 21.344], [3.052, 3.545, 21.346]]}}, {"contact_face": "(13-1)", "contact_strains_percent": [-2.6, -2.9], "area_angstrom2": 49.2, "formula": "C79Nb36Si54", "electron_barrier_eV": 0.41, "hole_barrier_eV": 2.5, "interface_energy_J_per_m2": 1.61, "rough_electron_barrier_at_the_opposite_face_eV": 0.33, "k_mesh": [4, 4, 1], "largest_force_eV_per_angstrom": 0.052, "relaxation_settled": true, "thickest_mixed_layer_angstrom": 0.0, "contact_atoms": 61, "contact_atoms_over_3.6_angstrom_from_the_semiconductors": 39, "structure_from_the_learned_potential": {"lattice_angstrom": [[-3.077, 5.329, 0.0], [-6.153, -5.329, 0.0], [-1.563, -2.672, 37.703]], "species": ["Nb", "Nb", "Nb", "Nb", "Nb", "Nb", "C", "C", "C", "C", "C", "Nb", "Nb", "Nb", "Nb", "Nb", "Nb", "Si", "Si", "Si", "Si", "Si", "Si", "C", "C", "C", "C", "C", "C", "Si", "Si", "Si", "Si", "Si", "Si", "C", "C", "C", "C", "C", "C", "Si", "Si", "Si", "Si", "Si", "Si", "C", "C", "C", "C", "C", "C", "Si", "Si", "Si", "Si", "Si", "Si", "C", "C", "C", "C", "C", "C", "Si", "Si", "Si", "Si", "Si", "Si", "C", "C", "C", "C", "C", "C", "Si", "Si", "Si", "Si", "Si", "Si", "C", "C", "C", "C", "C", "C", "Si", "Si", "Si", "Si", "Si", "Si", "C", "C", "C", "C", "C", "C", "Si", "Si", "Si", "Si", "Si", "Si", "C", "C", "C", "C", "C", "C", "Si", "Si", "Si", "Si", "Si", "Si", "C", "C", "C", "C", "C", "C", "Nb", "Nb", "Nb", "Nb", "Nb", "Nb", "C", "C", "C", "C", "C", "Nb", "Nb", "Nb", "Nb", "Nb", "Nb", "C", "C", "C", "C", "C", "Nb", "Nb", "Nb", "Nb", "Nb", "Nb", "C", "C", "C", "C", "C", "Nb", "Nb", "Nb", "Nb", "Nb", "Nb", "C", "C", "C", "C", "C"], "cartesian_positions_angstrom": [[-4.557, -2.625, -15.08], [-9.213, -0.008, -15.075], [-1.574, 2.668, -15.058], [-3.03, 0.004, -14.951], [-6.192, -0.024, -14.946], [-4.611, 2.703, -14.942], [-1.538, -0.87, -13.706], [-7.67, -0.872, -13.698], [-6.172, 1.775, -13.689], [-4.624, -0.898, -13.682], [-3.048, 1.781, -13.683], [-3.051, 3.573, -12.436], [-4.611, 0.893, -12.417], [-3.099, -1.782, -12.412], [-7.656, 0.887, -12.406], [-1.566, 0.874, -12.404], [-6.145, -1.734, -12.402], [-6.155, -3.55, -10.388], [-1.538, -0.885, -10.351], [-3.075, 1.78, -10.35], [-7.691, -0.884, -10.346], [-6.158, 1.778, -10.339], [-4.621, -0.889, -10.338], [-1.535, 0.893, -9.772], [-7.7, 0.894, -9.766], [-6.157, -1.781, -9.765], [-3.079, 3.555, -9.762], [-4.616, 0.891, -9.76], [-3.077, -1.773, -9.759], [-1.535, 0.891, -7.866], [-7.693, 0.892, -7.863], [-6.154, -1.777, -7.862], [-3.075, 3.555, -7.858], [-3.075, -1.775, -7.856], [-4.614, 0.892, -7.856], [-6.154, 0.001, -7.264], [-6.153, -5.326, -7.26], [-1.537, 2.665, -7.26], [-3.074, 0.002, -7.261], [-4.615, -2.663, -7.258], [-4.613, 2.667, -7.256], [-6.153, 0.0, -5.348], [-4.613, 2.665, -5.343], [-4.614, -2.663, -5.345], [-3.075, 0.002, -5.346], [-1.538, 2.664, -5.346], [0.001, 0.002, -5.345], [-7.69, 0.889, -4.73], [-3.075, -1.774, -4.73], [-6.153, -1.776, -4.73], [-4.615, 0.888, -4.73], [-3.075, 3.554, -4.729], [-1.538, 0.888, -4.729], [-7.692, 0.888, -2.831], [-3.077, -1.776, -2.831], [-6.153, -1.776, -2.831], [-4.615, 0.888, -2.831], [-3.077, 3.553, -2.831], [-1.538, 0.888, -2.831], [-6.153, -3.553, -2.204], [-4.615, -0.888, -2.204], [-7.692, -0.888, -2.204], [-6.153, 1.776, -2.204], [-1.538, -0.888, -2.204], [-3.077, 1.776, -2.204], [-6.153, -3.553, -0.317], [-4.615, -0.888, -0.317], [-7.692, -0.888, -0.317], [-6.153, 1.776, -0.317], [-1.538, -0.888, -0.317], [-3.077, 1.776, -0.317], [-6.153, 0.0, 0.307], [-4.615, 2.664, 0.307], [-4.615, -2.664, 0.307], [-3.077, 0.0, 0.307], [-1.538, 2.664, 0.307], [0.0, 0.0, 0.307], [-6.153, 0.0, 2.2], [-4.615, 2.664, 2.2], [-4.615, -2.664, 2.2], [-3.077, 0.0, 2.2], [-1.538, 2.664, 2.2], [0.0, 0.0, 2.2], [-6.153, -3.553, 2.831], [-4.615, -0.888, 2.831], [-7.692, -0.888, 2.831], [-6.153, 1.776, 2.831], [-1.538, -0.888, 2.831], [-3.077, 1.776, 2.831], [-6.154, -3.555, 4.713], [-4.616, -0.891, 4.713], [-7.692, -0.89, 4.713], [-6.153, 1.774, 4.712], [-1.539, -0.891, 4.712], [-3.077, 1.774, 4.712], [-7.691, 0.886, 5.349], [-3.077, -1.778, 5.35], [-6.154, -1.779, 5.35], [-4.615, 0.886, 5.348], [-3.077, 3.55, 5.347], [-1.539, 0.885, 5.349], [-4.616, 0.886, 7.218], [-1.539, 0.885, 7.22], [-3.077, -1.779, 7.222], [-7.691, 0.886, 7.221], [-3.077, 3.549, 7.219], [-6.154, -1.78, 7.222], [-6.154, -5.332, 7.854], [-1.54, 2.661, 7.857], [-4.614, 2.659, 7.859], [-4.615, -2.668, 7.86], [-3.079, -0.002, 7.859], [-6.152, -0.003, 7.86], [-9.231, -0.005, 9.733], [-4.613, 2.658, 9.738], [-1.541, 2.659, 9.739], [-3.078, -0.002, 9.739], [-6.146, -0.001, 9.74], [-4.61, -2.666, 9.744], [-3.071, -1.778, 10.388], [-6.155, -1.781, 10.389], [-7.693, 0.882, 10.389], [-3.077, 3.553, 10.391], [-1.537, 0.879, 10.392], [-4.612, 0.886, 10.416], [-4.618, -0.911, 12.13], [-7.66, -0.873, 12.129], [-6.168, 1.78, 12.13], [-3.064, 1.788, 12.136], [-6.155, -3.553, 12.137], [-1.567, -0.907, 12.147], [-1.558, 0.883, 13.386], [-6.143, -1.77, 13.389], [-7.672, 0.891, 13.392], [-3.092, -1.791, 13.406], [-3.072, 3.544, 13.414], [-3.078, 5.294, 14.686], [-4.57, -2.637, 14.692], [-1.582, 2.665, 14.698], [-3.03, -0.002, 14.802], [-4.628, 2.682, 14.82], [-6.213, -0.041, 14.822], [-1.541, -0.884, 16.048], [-6.179, 1.769, 16.061], [-7.699, -0.893, 16.064], [-3.059, 1.777, 16.07], [-4.62, -0.902, 16.082], [-3.021, 3.589, 17.317], [-4.62, 0.848, 17.323], [-3.141, -1.779, 17.34], [-7.64, 0.889, 17.446], [-6.167, -1.749, 17.464], [-1.609, 0.845, 17.464], [-6.162, 0.005, 18.704], [-1.57, 2.657, 18.711], [-3.087, -0.004, 18.718], [-4.604, -2.663, 18.727], [-0.01, -0.011, 18.735], [-4.564, -0.849, 19.967], [-6.162, -3.589, 19.969], [-7.763, -0.892, 19.986], [-3.035, 1.775, 20.094], [-1.557, -0.858, 20.107], [-6.227, 1.736, 20.115], [-1.553, 0.898, 21.349], [-3.119, -1.784, 21.366], [-7.703, 0.887, 21.374], [-3.068, 3.552, 21.371], [-4.632, 0.878, 21.393]]}, "structure_relaxed_in_r2scan": {"lattice_angstrom": [[-3.077, 5.329, 0.0], [-6.153, -5.329, 0.0], [-1.565, -2.674, 37.749]], "species": ["Nb", "Nb", "Nb", "Nb", "Nb", "Nb", "C", "C", "C", "C", "C", "Nb", "Nb", "Nb", "Nb", "Nb", "Nb", "Si", "Si", "Si", "Si", "Si", "Si", "C", "C", "C", "C", "C", "C", "Si", "Si", "Si", "Si", "Si", "Si", "C", "C", "C", "C", "C", "C", "Si", "Si", "Si", "Si", "Si", "Si", "C", "C", "C", "C", "C", "C", "Si", "Si", "Si", "Si", "Si", "Si", "C", "C", "C", "C", "C", "C", "Si", "Si", "Si", "Si", "Si", "Si", "C", "C", "C", "C", "C", "C", "Si", "Si", "Si", "Si", "Si", "Si", "C", "C", "C", "C", "C", "C", "Si", "Si", "Si", "Si", "Si", "Si", "C", "C", "C", "C", "C", "C", "Si", "Si", "Si", "Si", "Si", "Si", "C", "C", "C", "C", "C", "C", "Si", "Si", "Si", "Si", "Si", "Si", "C", "C", "C", "C", "C", "C", "Nb", "Nb", "Nb", "Nb", "Nb", "Nb", "C", "C", "C", "C", "C", "Nb", "Nb", "Nb", "Nb", "Nb", "Nb", "C", "C", "C", "C", "C", "Nb", "Nb", "Nb", "Nb", "Nb", "Nb", "C", "C", "C", "C", "C", "Nb", "Nb", "Nb", "Nb", "Nb", "Nb", "C", "C", "C", "C", "C"], "cartesian_positions_angstrom": [[-4.564, -2.646, -15.168], [-9.224, -0.002, -15.13], [-1.573, 2.664, -15.135], [-3.031, -0.004, -15.042], [-6.2, -0.032, -15.045], [-4.605, 2.706, -15.051], [-1.552, -0.887, -13.777], [-7.66, -0.873, -13.76], [-6.166, 1.775, -13.76], [-4.62, -0.901, -13.755], [-3.068, 1.774, -13.744], [-3.066, 3.559, -12.544], [-4.618, 0.892, -12.489], [-3.082, -1.779, -12.5], [-7.653, 0.879, -12.475], [-1.576, 0.878, -12.484], [-6.136, -1.744, -12.475], [-6.16, -3.557, -10.402], [-1.534, -0.885, -10.384], [-3.066, 1.788, -10.391], [-7.696, -0.892, -10.39], [-6.152, 1.774, -10.384], [-4.616, -0.887, -10.386], [-1.534, 0.891, -9.742], [-7.696, 0.889, -9.757], [-6.155, -1.781, -9.757], [-3.077, 3.556, -9.726], [-4.609, 0.891, -9.755], [-3.077, -1.776, -9.748], [-1.534, 0.892, -7.867], [-7.693, 0.89, -7.874], [-6.152, -1.778, -7.874], [-3.075, 3.555, -7.86], [-3.074, -1.775, -7.869], [-4.611, 0.89, -7.874], [-6.15, 0.002, -7.252], [-6.15, -5.324, -7.24], [-1.534, 2.668, -7.241], [-3.073, 0.003, -7.246], [-4.612, -2.662, -7.247], [-4.614, 2.665, -7.242], [-6.152, 0.001, -5.355], [-4.614, 2.665, -5.351], [-4.614, -2.663, -5.353], [-3.075, 0.001, -5.352], [-1.535, 2.666, -5.35], [0.002, 0.002, -5.35], [-7.69, 0.889, -4.718], [-3.076, -1.776, -4.718], [-6.152, -1.775, -4.718], [-4.614, 0.888, -4.718], [-3.076, 3.553, -4.718], [-1.538, 0.889, -4.717], [-7.692, 0.888, -2.831], [-3.077, -1.776, -2.831], [-6.153, -1.776, -2.831], [-4.615, 0.888, -2.831], [-3.077, 3.553, -2.831], [-1.538, 0.888, -2.831], [-6.153, -3.553, -2.204], [-4.615, -0.888, -2.204], [-7.692, -0.888, -2.204], [-6.153, 1.776, -2.204], [-1.538, -0.888, -2.204], [-3.077, 1.776, -2.204], [-6.153, -3.553, -0.317], [-4.615, -0.888, -0.317], [-7.692, -0.888, -0.317], [-6.153, 1.776, -0.317], [-1.538, -0.888, -0.317], [-3.077, 1.776, -0.317], [-6.153, 0.0, 0.307], [-4.615, 2.664, 0.307], [-4.615, -2.664, 0.307], [-3.077, 0.0, 0.307], [-1.538, 2.664, 0.307], [0.0, 0.0, 0.307], [-6.153, 0.0, 2.2], [-4.615, 2.664, 2.2], [-4.615, -2.664, 2.2], [-3.077, 0.0, 2.2], [-1.538, 2.664, 2.2], [0.0, 0.0, 2.2], [-6.153, -3.553, 2.831], [-4.615, -0.888, 2.831], [-7.692, -0.888, 2.831], [-6.153, 1.776, 2.831], [-1.538, -0.888, 2.831], [-3.077, 1.776, 2.831], [-6.152, -3.552, 4.721], [-4.614, -0.888, 4.72], [-7.691, -0.888, 4.72], [-6.152, 1.777, 4.72], [-1.538, -0.888, 4.72], [-3.076, 1.776, 4.72], [-7.689, 0.888, 5.346], [-3.074, -1.775, 5.349], [-6.152, -1.774, 5.347], [-4.614, 0.889, 5.347], [-3.076, 3.553, 5.347], [-1.538, 0.889, 5.347], [-4.613, 0.889, 7.236], [-1.538, 0.889, 7.238], [-3.075, -1.776, 7.241], [-7.69, 0.888, 7.236], [-3.075, 3.552, 7.238], [-6.151, -1.774, 7.237], [-6.151, -5.328, 7.855], [-1.534, 2.666, 7.857], [-4.611, 2.662, 7.865], [-4.614, -2.666, 7.851], [-3.079, 0.004, 7.864], [-6.147, 0.004, 7.864], [-9.232, -0.002, 9.751], [-4.614, 2.665, 9.765], [-1.538, 2.663, 9.755], [-3.077, -0.001, 9.766], [-6.15, 0.002, 9.764], [-4.61, -2.665, 9.746], [-3.077, -1.778, 10.373], [-6.15, -1.78, 10.378], [-7.695, 0.889, 10.381], [-3.076, 3.558, 10.385], [-1.536, 0.883, 10.378], [-4.615, 0.888, 10.439], [-4.631, -0.931, 12.134], [-7.677, -0.877, 12.145], [-6.184, 1.786, 12.139], [-3.028, 1.807, 12.13], [-6.157, -3.558, 12.142], [-1.549, -0.887, 12.174], [-1.537, 0.886, 13.391], [-6.152, -1.769, 13.408], [-7.676, 0.89, 13.413], [-3.09, -1.789, 13.403], [-3.064, 3.562, 13.416], [-3.08, 5.288, 14.712], [-4.564, -2.622, 14.7], [-1.586, 2.658, 14.709], [-3.025, -0.004, 14.808], [-4.612, 2.685, 14.821], [-6.224, -0.039, 14.846], [-1.546, -0.883, 16.057], [-6.175, 1.768, 16.043], [-7.701, -0.896, 16.072], [-3.058, 1.773, 16.081], [-4.619, -0.905, 16.07], [-3.012, 3.59, 17.308], [-4.632, 0.838, 17.301], [-3.145, -1.788, 17.315], [-7.634, 0.893, 17.458], [-6.15, -1.746, 17.469], [-1.619, 0.843, 17.466], [-6.164, 0.006, 18.7], [-1.58, 2.652, 18.688], [-3.089, -0.009, 18.708], [-4.598, -2.664, 18.726], [-0.01, -0.014, 18.717], [-4.563, -0.853, 19.945], [-6.175, -3.588, 19.953], [-7.763, -0.902, 19.966], [-3.037, 1.777, 20.095], [-1.537, -0.848, 20.099], [-6.233, 1.728, 20.093], [-1.559, 0.894, 21.334], [-3.12, -1.786, 21.332], [-7.713, 0.886, 21.344], [-3.083, 3.547, 21.365], [-4.625, 0.88, 21.366]]}}], "notes_on_the_results": {"notes": ["the search could add or remove atoms at the chemical potentials given, as if from a reservoir, and the interface energy includes what that gained; had the two crystals been their only source, with pure elements left over, the same cells would give 1.77 J/m², or less if those elements reacted in turn"]}, "run_times": ["structure search with the learned potential PET-MAD, 3 runs (85 to 230 atoms): 625 to 1,344 s each on 16 vCPUs (AMD EPYC).", "r²SCAN relaxation in our DFT code, 2 runs (85 to 169 atoms): 81 to 329 s each on 16 vCPUs (AMD EPYC, Intel Xeon).", "r²SCAN single point in our DFT code (85 atoms): 130 s on 16 vCPUs (AMD EPYC).", "r²SCAN single point in our DFT code (169 atoms): 131 s on 16 vCPUs (AMD EPYC)."]}